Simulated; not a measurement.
{"formula": "N3H13S2O8", "space_group": "C2/c", "property": "effective masses", "method": {"name": "r²SCAN+rVV10 without spin–orbit coupling or phonons, as the bare bands' conductivity masses, averaged over each edge's carriers at 300 K", "program": "The DFT code and BoltzTraP2 26.3.1"}, "notes": ["A carrier's mass is the harmonic mean over directions.", "The distance to the next band is the least at one k-point, among the states within 0.1 eV of the edge.", "A density-of-states mass gives the effective density of states at 300 K, and can lie under the conductivity mass where a band isn't parabolic.", "Coordinates of k are in the reciprocal axes of the conventional cell.", "The remaining notes are on the crystal's structure and ground state.", "In a crystal of molecules, the gap in r²SCAN+rVV10 was typically 35 to 45% narrower than by G₀W₀ in our tests."], "caution": "Some of these results are doubtful; see the notes after them.", "values": {"electron_mass_mₑ": 0.52, "electron_masses_by_direction_mₑ": {"at 20° from [10−1]": 0.51, "along b": 0.52, "at 4° from [101]": 0.54}, "electron_density_of_states_mass_mₑ": 0.52, "effective_density_of_conduction_states_at_300_K_per_cm3": 9.3e+18, "conduction_bottom_at": "Γ", "distance_to_the_next_conduction_band_eV": 1.44, "hole_mass_mₑ": 28, "hole_masses_by_direction_mₑ": {"at 8° from [10−1]": 17, "at 22° from the normal to the ab plane": 39, "along b": 42}, "hole_density_of_states_mass_mₑ": 20, "effective_density_of_valence_states_at_300_K_per_cm3": 2.3e+21, "valence_top_at": "near k = (0, 0.2, 0)", "distance_to_the_next_valence_band_eV": 0.0}, "structure": {"cell": {"a": 15.307, "b": 5.698, "c": 9.961, "beta": 99.96}, "sites": [["N", "4e", 0, 0.2807, 0.25], ["N", "8f", 0.1937, 0.2928, 0.6468], ["H", "4a", 0, 0, 0], ["H", "8f", 0.0363, 0.3844, 0.324], ["H", "8f", 0.0445, 0.179, 0.2107], ["H", "8f", 0.1567, 0.3651, 0.561], ["H", "8f", 0.1875, 0.1126, 0.6422], ["H", "8f", 0.172, 0.3531, 0.7325], ["H", "8f", 0.2419, 0.1534, 0.3515], ["S", "8f", 0.1147, 0.2045, 0.9587], ["O", "8f", 0.0139, 0.1825, 0.9457], ["O", "8f", 0.1315, 0.4346, 0.8994], ["O", "8f", 0.1529, 0.1956, 0.1047], ["O", "8f", 0.1456, 0.0103, 0.8831]], "relaxed_in": "r²SCAN+rVV10", "starting_structure": "a calculated one from the Materials Project"}, "ground_state": {"method": "r²SCAN+rVV10", "program": "dft", "energy_above_hull_meV_per_atom": 0, "magnetic_order": "none"}, "notes_on_the_results": {"on_the_method": {"known_error": "We have no test on crystals of molecules or on bands as narrow as its holes', whose masses depend strongly on the functional, and whose real carriers often hop as small polarons."}}, "run_times": {"this_property": ["r²SCAN+rVV10 single point with band energies, 6 runs (52 atoms, 24 k-points): from 7 s (bands at 50 k-points) to 84 s (bands at 320 k-points) on 16 vCPUs, summing to 3.0 min.", "BoltzTraP2, band interpolation and Boltzmann transport (52 atoms, 11 bands, 387 irreducible k-points): 7 s on 4 vCPUs (AMD EPYC).", "Together these used 49 vCPU-minutes."]}}